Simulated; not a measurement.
{"property": "how strain changes a hop's barrier", "host": "rutile SnO2", "formula": "SnO2", "defect": "an interstitial Au", "symbol": "Au_i", "method": "Plane-wave PAW DFT, in a supercell of 120 sites with one k-point away from Γ, Gaussian smearing of 0.01 eV and no symmetry, at 0 K and without vibrations, dispersion or spin–orbit coupling. The starts are the lowest form and the highest saddle of the lowest path for long-range travel that a search with elastic bands had found in r²SCAN, without strain and with an older build. r²SCAN relaxed the atoms to 0.005 eV/Å without strain, and to 0.01 at each strain of the series. The saddle, to twice those forces, came from a minimum-mode search that tested its curvature and order once but not its ends, and was mostly followed by relaxations across that mode and our own Newton steps along it. HSE06 and PBEsol each moved the atoms again, without strain. Each method has its own lattice and elastic constants, and its cutoff's middle is 570 eV in r²SCAN, 510 eV in HSE06 and 510 eV in PBEsol. Each relaxed cell was searched for lower electronic states. A strained one starts from the unstrained structure and magnetic order, so another form may come lower under strain. Dipoles come from the stress less the perfect supercell's, averaged over the defect's own symmetry. Charged formation energies have Kumagai and Oba's correction, with r²SCAN's static permittivity and its slope in the strain. Their dipoles take the band edge's own slope, in place of the program's estimated offset. A barrier is a plain difference of energies.", "known_error": "This kind missed its check against measurements. The main methods missed five measured migration volumes, all small, by 93% of their mean size on average. Only one was in a host with a gap, germanium, where r²SCAN has the right sign but over twice the size. No saddle's anisotropy was checked. A migration volume can depend on the supercell's size, mostly in oxides and Ge. In r²SCAN a larger supercell changed 13 of 77 migration volumes by over 10% and 0.5 Å³, with a median of 19% among those. Ten of them were among the 32 in oxides, and two among the five in Ge.", "definitions": "Strain and stress are positive in tension. The conventional cell's a lies along x and its b in the plane of x and y, and tensors are listed as xx, yy, zz, yz, xz and xy. The elastic dipole is minus the formation energy's slope in the strain, with the atoms' chemical potentials fixed. The relaxation volume is that energy's slope in the pressure, where 1 Å³ is 6.24 meV/GPa. It's the crystal's change of volume at a fixed number of sites. An atom's listed neighbours are only its nearest, and may leave out bonds that are over about a tenth longer. A charged defect's values depend on where its electrons go, and have the Fermi level tied to the valence band's top unless they name the conduction band. Where a strain splits either edge, dipoles and slopes take its mean. The barrier is the saddle's energy over the lowest form's, which needn't lie beside it, and leaves out the defect's formation. The migration dipole is the saddle's less the mean over the lowest form's orientations, and a positive migration volume means that pressure raises the barrier. Under biaxial strain the crystal is a film on the named plane with a free face, and under uniaxial stress a bar along the named direction with free sides, both by linear elasticity. Slopes are for the printed orientation under each equivalent plane or direction. The series takes at each sign the one that lowers the energy most, as if the defect could turn, and does so for the form and the saddle separately, so it gives the easiest copy of this hop, which needn't be enough for long-range travel. The barrier's slopes hold only while a strain splits the lowest form's orientations by less than kT.", "notes": ["This charge needn't be the stable one at a given Fermi level.", "Without strain, one such path runs only along one line, or any equivalent one, and the search found none as low that spreads further."], "host_crystal": {"space_group": "P4_2/mnm", "a_b_c_Å": {"r²SCAN": [4.76, 4.76, 3.201], "HSE06": [4.755, 4.755, 3.188], "PBEsol": [4.769, 4.769, 3.212]}, "volume_per_atom_Å3": {"r²SCAN": 12.08, "HSE06": 12.01, "PBEsol": 12.18}, "bulk_modulus_GPa": {"r²SCAN": 203, "HSE06": 206, "PBEsol": 187}, "elastic_constants_in_r²SCAN_GPa": {"C11": 255, "C12": 174, "C13": 152, "C33": 437, "C44": 100, "C66": 205}, "band_gap_eV": {"r²SCAN": 1.78, "HSE06": 2.94, "PBEsol": 0.92}, "gap_under_pressure_meV_per_GPa": {"r²SCAN": 53.5, "HSE06": 55.0, "PBEsol": 53.6}}, "lowest_form": {"charge": 3, "net_spin_μB": 0, "structure_in_r²SCAN": {"point_group_within_0.1_Å": "-1", "in_words": "One Au lies between the sites, with 4 O at 1.96 to 2.08 Å and 2 Sn at 2.77 Å. The host's other largest moves are Sn by 0.40 Å and Sn by 0.40 Å.", "nearest_atoms_Å": ["Au 0.00 0.00 0.00", "O -1.06 -1.65 0.00", "O 1.06 1.65 0.00", "O -1.32 0.84 -1.36", "O 1.32 -0.84 1.36", "Sn 2.77 -0.02 -0.08", "Sn -2.77 0.02 0.08"]}, "Bader_charges_and_volumes_in_r²SCAN": "Au +1.08 e and 13.7 Å³; the perfect host's O -1.31 e and 13.2 Å³; the perfect host's Sn +2.63 e and 9.9 Å³", "elastic_dipole_eV": {"r²SCAN": [20.9, 24.7, 16.7, 2.3, -6.0, -3.7], "HSE06": [21.7, 25.6, 16.3, 2.6, -6.1, -4.1], "PBEsol": [18.8, 22.6, 15.7, 2.0, -5.5, -3.7]}, "relaxation_volume_Å3": {"r²SCAN": 17.1, "HSE06": 17.5, "PBEsol": 17.1}, "relaxation_volume_with_the_Fermi_level_at_the_conduction_band_Å3": {"r²SCAN": 42.8, "HSE06": 43.9, "PBEsol": 42.8}}, "saddle": {"charge": 3, "net_spin_μB": 0, "structure_in_r²SCAN": {"point_group_within_0.1_Å": "-4", "in_words": "One Au lies between the sites, with 4 O at 2.03 Å and 4 Sn at 2.88 Å. The host's other largest moves are Sn by 0.37 Å, Sn by 0.37 Å, Sn by 0.37 Å and Sn by 0.37 Å.", "nearest_atoms_Å": ["Au 0.00 0.00 0.00", "O -1.62 1.06 0.61", "O 1.06 1.62 -0.61", "O 1.62 -1.06 0.61", "O -1.06 -1.62 -0.61", "Sn 2.75 0.01 -0.86", "Sn 0.01 -2.75 0.86", "Sn -2.74 -0.01 -0.86", "Sn -0.01 2.74 0.86"]}, "Bader_charges_and_volumes_in_r²SCAN": "Au +1.01 e and 14.3 Å³", "elastic_dipole_eV": {"r²SCAN": [23.4, 23.4, 13.5, 0.0, 0.0, 0.0], "HSE06": [24.8, 24.8, 13.2, 0.0, 0.0, 0.0], "PBEsol": [21.1, 21.1, 12.4, 0.0, 0.0, 0.0]}, "relaxation_volume_Å3": {"r²SCAN": 17.1, "HSE06": 17.8, "PBEsol": 16.9}, "relaxation_volume_with_the_Fermi_level_at_the_conduction_band_Å3": {"r²SCAN": 42.8, "HSE06": 44.2, "PBEsol": 42.6}}, "hop": {"largest_moves_between_its_ends": "Au by (0.0, 0.0, -1.6) Å", "barrier_eV": {"r²SCAN": 0.8, "HSE06": 0.86, "PBEsol": 0.78}, "migration_dipole_eV": {"r²SCAN": [0.7, 0.7, -3.1, 0.0, 0.0, 0.0], "HSE06": [1.1, 1.1, -3.1, 0.0, 0.0, 0.0], "PBEsol": [0.4, 0.4, -3.3, 0.0, 0.0, 0.0]}, "migration_volume_Å3": {"r²SCAN": 0.0, "HSE06": 0.3, "PBEsol": -0.2}, "slopes_of_the_barrier": {"meV_per_%_of_biaxial_strain": {"(0 0 1)": {"r²SCAN": -35, "HSE06": -43, "PBEsol": -31}}, "meV_per_%_of_strain_under_uniaxial_stress": {"[1 0 0], [0 1 0]": {"r²SCAN": -7, "HSE06": -9, "PBEsol": -6}}}, "classical_rates_with_an_assumed_prefactor_of_1e13_per_s": {"at_400_°C": {"log10_of_hops_per_s": {"r²SCAN": 7.0, "HSE06": 6.6, "PBEsol": 7.2}, "factor_at_1_GPa_of_pressure": {"r²SCAN": 1.0, "HSE06": 0.97, "PBEsol": 1.0}, "range_of_the_methods_in_decades": 0.6}}}, "agreement_of_the_methods": "Each of the defect's volumes and slopes has 3 methods. Of the 6 that aren't close to zero, they agree on every sign, and their range is a median 4% of the largest size.", "series_in_r²SCAN": {"hydrostatic_pressure": {"volume_change_%": [-1.5, 0.0, 1.5], "pressure_GPa": [3.18, 0.0, -2.92], "lowest_form": {"mean_distance_from_Au_to_its_4_nearest_O_Å": [2.014, 2.017, 2.019]}, "saddle": {"mean_distance_from_Au_to_its_4_nearest_O_Å": [2.025, 2.027, 2.028]}, "barrier_eV": [0.797, 0.799, 0.797]}, "biaxial_strain_on_(0 0 1)": {"strain_%": [-2.0, -1.0, 0.0, 1.0, 2.0], "stress_GPa": [-6.9, -3.34, 0.0, 3.11, 6.0], "volume_change_per_unit_strain": 1.31, "lowest_form": {"mean_distance_from_Au_to_its_4_nearest_O_Å": [2.01, 2.013, 2.017, 2.02, 2.024]}, "saddle": {"mean_distance_from_Au_to_its_4_nearest_O_Å": [2.025, 2.026, 2.027, 2.027, 2.029]}, "barrier_eV": [0.867, 0.833, 0.799, 0.761, 0.717]}, "uniaxial_stress_along_[1 0 0]_unless_another_is_named": {"strain_%": [-1.0, 0.0, 1.0], "stress_GPa": [-1.27, 0.0, 1.29], "volume_change_per_unit_strain": 0.26, "lowest_form": {"direction": ["[1 0 0]", null, "[0 1 0]"], "mean_distance_from_Au_to_its_4_nearest_O_Å": [2.017, 2.017, 2.018]}, "saddle": {"mean_distance_from_Au_to_its_4_nearest_O_Å": [2.027, 2.027, 2.027]}, "barrier_eV": [0.836, 0.799, 0.823]}}, "run_times": ["r²SCAN relaxation and search for lower states of the perfect supercell, in the DFT code (120 atoms): 69 s on 8 vCPUs (AMD EPYC).", "r²SCAN relaxation and search for lower states, in the DFT code (121 atoms): 166 s on 8 vCPUs (AMD EPYC 9755).", "r²SCAN relaxations and searches for lower states under strain of the perfect supercell, in the DFT code, 4 runs (120 atoms): 148 to 257 s each on 8 vCPUs (AMD EPYC, Intel Xeon).", "r²SCAN relaxations and searches for lower states under strain, in the DFT code (121 atoms): 1,351 s on 8 vCPUs (AMD EPYC 9755).", "r²SCAN saddle search and search for lower states, in the DFT code (121 atoms): 636 s on 8 vCPUs (AMD EPYC 9755).", "r²SCAN saddle searches and searches for lower states under strain, in the DFT code (121 atoms): 1,608 s on 8 vCPUs (AMD EPYC 9755).", "HSE06 relaxation and search for lower states of the perfect supercell, in the DFT code (120 atoms): 27 s on one H200.", "HSE06 relaxation and search for lower states, in the DFT code (121 atoms): 25 s on one H100.", "HSE06 saddle search and search for lower states, in the DFT code (121 atoms): 32 s on one H100.", "PBEsol relaxation and search for lower states of the perfect supercell, in the DFT code (120 atoms): 44 s on 8 vCPUs (AMD EPYC).", "PBEsol relaxation and search for lower states, in the DFT code (121 atoms): 68 s on 8 vCPUs (AMD EPYC 9755).", "PBEsol saddle search and search for lower states, in the DFT code (121 atoms): 70 s on 8 vCPUs (AMD EPYC 9755)."]}